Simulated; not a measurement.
{"formula": "ZrSi2", "space_group": "Cmcm", "property": "the elastic constants, and the bulk, shear and Young's moduli", "method": {"name": "small strains, starting from the crystal as relaxed in PBE", "program": "our DFT code", "run_in": "PBE", "as_run": ["Our DFT code strained the relaxed crystal, in PBE."], "in_general": "The cell is strained slightly along each independent direction, its atoms are relaxed, and the elastic constants are read from the stresses, in the ground state's own method and magnetic order. The moduli are Hill's means for a dense polycrystal at 0 K. They say how a perfect crystal gives at first, and nothing of when it yields or breaks. Our DFT code, VASP or ABINIT gives the forces and stresses, and our own scripts fit the constants to them. Outside our DFT code they also relax the atoms, and they correct VASP's stress for its cutoff."}, "notes": ["Our DFT code strained the relaxed crystal, in PBE."], "structure": {"cell": {"a": 3.703, "b": 14.795, "c": 3.679}, "sites": [["Zr", "4c", 0, 0.1054, 0.25], ["Si", "4c", 0, 0.4469, 0.25], ["Si", "4c", 0, 0.7498, 0.25]], "relaxed_in": "PBE", "starting_structure": "a measured one from the Crystallography Open Database"}, "values": {"bulk_modulus_in_GPa": 126, "shear_modulus_in_GPa": 95, "Young's_modulus_in_GPa": 228}, "notes_on_the_results": {"notes": ["Elastic constants in GPa (atoms relaxed under strains of about 2%, x along a and y in the plane of a and b): C₁₁ = 235, C₁₂ = 76.5, C₁₃ = 87.5, C₂₂ = 182, C₂₃ = 65.8, C₃₃ = 276, C₄₄ = 104, C₅₅ = 122, C₆₆ = 108.", "A polycrystal, by Hill's mean: bulk modulus 126 GPa, shear modulus 95.2 GPa, Young's modulus 228 GPa, Poisson's ratio 0.20."]}, "run_times": {"this_calculation": ["Our DFT code, PBE relaxation in a fixed cell for the elastic constants, 6 runs (6 atoms, 18×18×18 k-mesh): from 37 s (4 steps) to 63 s (5 steps) on 16 vCPUs, summing to 5.2 min."]}}